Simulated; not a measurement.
{"fragment": "CH3", "formula": "CH3", "covered_by": "PF3*, 7 in the cell, or 4.4 a nm²", "face": "MnP-type RhSi(011)", "about": "Part of a network of reactions for the thermal atomic layer deposition of RhSi on itself. The slab was cut from the crystal at rev-vdW-DF2's lattice (a = 5.570, b = 3.107, c = 6.393 Å), and is 7.0 Å thick, with its lowest 50% of atoms held and Si outermost. In rev-vdW-DF2 it had the lowest surface energy of 38 endings of 9 low-index faces that aren't polar, each in its smallest cell, at chemical potentials midway between those of the film's equilibria with its two neighbouring solids. In rev-vdW-DF2's tests of this slab with Cl, CO and an adatom, a finer k-mesh than the energies' moved an energy of adsorption by up to 0.02 eV (1.2%), and more held layers by 0.05 eV (3.8%), where the percentages are of those energies' mean size. The film is taken to be this form of the crystal, though it may grow in another, or be amorphous.", "method": "Plane-wave PAW DFT in our DFT code. rev-vdW-DF2 made the structures and vibrations, from starts that learned potentials proposed, and r²SCAN+rVV10, optB88-vdW and RPBE are single points on those structures. optB88-vdW is close kin to rev-vdW-DF2, so their agreement shows little. RPBE has no dispersion, so it binds large fragments too weakly, to the slab and to each other. A star marks what is adsorbed. Energies are electronic, with no zero-point energy unless they say so. PET-MAD ran with D3 dispersion. The slab is Rh48Si48, with its lowest 48 atoms held, in a cell of 1.58 nm² by 22.5 Å, with a dipole correction. Its k-mesh is 2×2 shifted for structures and 2×2 shifted for energies, which are extrapolated from a Gaussian smearing of 0.2 eV. Each energy had a search for lower electronic states. rev-vdW-DF2's also tested for a magnet, and the other methods have spin only where it found one. In a bond or a structure the slab's atoms are marked (s) and the layer's (l), and z is from the slab's highest atom under the layer alone. Atoms count as bonded within 1.22 times the sum of their covalent radii plus 0.1 Å, and hollows of different stacking aren't told apart. Wavenumbers are with the slab held still, so by the reduced mass the stretch of a bond to one of its atoms is too low, by up to about half where that atom is much the lighter. The layer is held still too, so the stretch of a heavy atom's bond to one of its light atoms can be several times too low. The layer's copies are spectators, and whatever the equation names is added to them. Every structure has that same count, which stay whole on the slab but are arranged anew, and its energy is taken against the layer alone, as its own search arranged it, which needn't be the lowest way. What is added can squeeze the spectators into the rest of a small cell, which can cost more than on a wide face at this coverage. Only a metal atom that is added, bare or in a complex, may bond to spectators, and not if one of its ligands is their like. Any other bond to one counts as another species, and so as another step. Whether such a layer would form, or last at a process's temperature, isn't tested here.", "the_layer_alone_in_rev-vdW-DF2": {"copies_by_their_bonds": {"P to 1 Rh": 7}}, "known_errors": ["Against 9 binding energies of H, O and small molecules on Ru, Rh and Ir, derived from measurements, the mean absolute error was 0.33 eV (29% of the mean size) in rev-vdW-DF2, 0.49 (43%) in r²SCAN+rVV10, 0.33 (29%) in optB88-vdW and 0.29 (25%) in RPBE. In rev-vdW-DF2, all of them were too strong. RPBE's error is mostly that of NH₃ and two alkanes, which it binds too weakly or not at all. In rev-vdW-DF2, 7 differences between them of over 0.2 eV (0.61 on average) were 25% off, and 100% had the right sign. So rev-vdW-DF2 missed our pass mark (0.2 eV and 25%, with differences under 50% off and 85% right in sign). Trends between faces are barely tested. No measured case had a halogen, a precursor or a large ligand, or was on Mo or a compound.", "That check is of clean faces. Among spectators only two values were checked, water's binding among O on Ru and CO's barrier to burning among O on Rh (with 0.44 of a layer, against the measured 0.5), and the mean absolute error was 0.18 eV (20% of the mean size) in rev-vdW-DF2, 0.33 (37%) in r²SCAN+rVV10, 0.18 (21%) in optB88-vdW and 0.27 (30%) in RPBE. These are too few for a pass.", "A lower arrangement may exist. A fragment that is no step's reactant has seldom had such a start.", "Of 161 random states and tops on covered faces, a search twice as long from another seed found one lower by over 0.1 eV for 29 (18%), by 1.12 eV at most, and only a higher one for 25. It found one for 1 of the 2 that had none.", "In 14 random cases with no spin in the narrower cells, VASP's r²SCAN+rVV10 gave the saddles' heights over their two ends within 0.008 eV of this program's on average (1.0% of their mean size), and 0.04 eV at worst."], "search": "The learned potential PET-MAD relaxed 64 starts, and then 32 changes to the lowest. Some were set aside, as a spectator broke up (8 starts). Another learned potential relaxed the lowest again. DFT relaxed 4 of the proposed structures.", "reaction": "CH3(g) → CH3*", "its_energy_eV": {"covered": {"rev-vdW-DF2": -2.39, "r²SCAN+rVV10": -2.36, "optB88-vdW": -2.41, "RPBE": -1.64, "range": "0.77 eV, 35% of their mean size (0.05 eV without RPBE)", "signs": "agree"}, "clean": {"rev-vdW-DF2": -2.63, "r²SCAN+rVV10": -2.59, "optB88-vdW": -2.62, "RPBE": -2.25}}, "rise_from_the_clean_face_eV": {"rev-vdW-DF2": 0.24, "r²SCAN+rVV10": 0.22, "optB88-vdW": 0.21, "RPBE": 0.61, "range": "0.40 eV, 125% of their mean size (0.03 eV without RPBE)", "signs": "agree"}, "in_rev-vdW-DF2": {"bonded": "C to 1 Si", "bonded_on_the_clean_face": "C to 1 Si", "bonds_to_the_slab_Å": {"C1–Si(s)": [1.89]}, "own_bonds_Å": {"C1–H2": 1.1, "C1–H3": 1.1, "C1–H4": 1.1}, "bader_charge_e": -0.58, "bader_charges_e": {"C1": -0.71, "H2": 0.03, "H3": 0.04, "H4": 0.06}, "work_function_eV": {"the_layer_alone": 5.37, "with_it": 5.33}, "to_the_nearest_spectators_Å": ["H4–F(l) 2.30", "H3–F(l) 2.42", "H4–F(l) 2.62"], "structure_Å": "C1 0.00 0.00 2.18; H2 1.10 0.00 2.21; H3 -0.36 -0.85 2.77; H4 -0.34 0.94 2.64; Si(s) -0.46 -0.08 0.34; F(l) -1.93 2.55 3.01; F(l) 0.27 -3.17 2.53; F(l) 0.89 3.25 2.71"}, "run_times": ["a search for a fragment's layers with the learned potential PET-MAD (144 atoms): 4,945 s on 16 vCPUs (AMD EPYC).", "anneals by molecular dynamics, and relaxations with a learned potential, and not DFT (124 atoms): 67 s on one shared H100.", "relaxations with a learned potential, and not DFT, 2 runs (124 to 128 atoms): 1 to 2 s each on one shared H100.", "rev-vdW-DF2 relaxation of a slab in our DFT code, 9 runs (124 to 128 atoms): 117 to 338 s each on 16 vCPUs (AMD EPYC, Intel Xeon).", "rev-vdW-DF2 single point on a slab in our DFT code, with a search for lower electronic states, 4 runs (124 to 128 atoms): 65 to 423 s each on 16 vCPUs (AMD EPYC, Intel Xeon).", "a search for a fragment's poses with the learned potential PET-MAD (100 atoms): 172 s on 16 vCPUs (AMD EPYC).", "a search for a fragment's poses among spectators with the learned potential PET-MAD (128 atoms): 497 s on 16 vCPUs (Intel Xeon).", "r²SCAN+rVV10 single point on a slab in our DFT code, with a search for lower electronic states, 2 runs (124 to 128 atoms): 131 to 215 s each on 16 vCPUs (AMD EPYC).", "optB88-vdW single point on a slab in our DFT code, with a search for lower electronic states, 2 runs (124 to 128 atoms): 32 to 60 s each on 16 vCPUs (AMD EPYC).", "RPBE single point on a slab in our DFT code, with a search for lower electronic states, 2 runs (124 to 128 atoms): 31 to 55 s each on 16 vCPUs (AMD EPYC, Intel Xeon).", "rev-vdW-DF2 force constants of an adsorbate by finite differences in our DFT code (128 atoms): 486 s on 16 vCPUs (AMD EPYC)."]}